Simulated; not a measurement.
{"formula": "Na2Fe(SO4)F3", "space_group": "P2_1/m", "property": "magnetocrystalline anisotropy and orbital moments", "method": {"name": "r²SCAN with spin–orbit coupling, in the projected form, by second variation, without the spins' canting", "program": "dft", "known_error": "On insulators with first-row d³ or high-spin d⁵ ions in our tests, it missed the measured anisotropy by up to 0.35 meV per magnetic atom. On eight of those in the DFT code, second variation missed by up to 0.13 meV, which was half of that crystal's measured value, and gave the wrong sign for one with a tiny anisotropy. r²SCAN has no unique form for spins that can tilt. On 60 random magnets with small cells, in the DFT code but with older PAW data and coarser k-meshes, the spin–orbit part in its multicollinear form, which we trust less, differed from the projected form's by a median of 21%, and had the other sign for 6."}, "notes": ["These values belong to the calculated collinear order, which may well not be the real one, and another order would have others.", "The anisotropy is for 0 K, and includes the dipolar energy. We haven't tested the orbital moments against measurements.", "An element's sites are numbered as they come in the structure.", "The remaining notes are on the crystal's structure and ground state.", "In our tests on oxides, the gap in r²SCAN with a U missed measured ones by 0.5 eV on average, and was about as often too wide as too narrow.", "r²SCAN+U can choose the wrong magnetic order, or give one to a crystal that really has none."], "caution": "Some of these results are doubtful; see the notes after them.", "structure": {"cell": {"a": 5.665, "b": 7.385, "c": 6.907, "beta": 110.18}, "sites": [["Na", "2a", 0, 0, 0], ["Na", "2e", 0.0632, 0.25, 0.5921], ["Fe", "2d", 0.5, 0, 0.5], ["S", "2e", 0.5362, 0.25, 0.1191], ["O", "2e", 0.2745, 0.25, 0.9772], ["O", "2e", 0.7225, 0.25, 0.0181], ["O", "4f", 0.4204, 0.5858, 0.7442], ["F", "2e", 0.4556, 0.25, 0.5764], ["F", "4f", 0.147, 0.5063, 0.3496]], "relaxed_in": "r²SCAN+U (U = 2.5 eV on Fe)", "starting_structure": "a calculated one from the Materials Project"}, "values": {"anisotropy_constant_MJ_per_m3": 0.031, "anisotropy_energy_meV_per_magnetic_atom": 0.026, "easy_axis": "[−0.53 0 1]", "hard_axis": "b", "direction_is_clear_of_the_known_error": false, "orbital_moments_μB": {"spins along [−0.53 0 1]": {"Fe": 0.013}, "spins along [1 0 0.55]": {"Fe": 0.013}}}, "ground_state": {"method": "r²SCAN+U", "program": "dft", "energy_above_hull_meV_per_atom": 3, "magnetic_order": "antiferromagnetic"}, "notes_on_the_results": {"notes": ["In the calculated order, spins are opposed in all of the Fe–Fe pairs at 3.69 Å. The real crystal's pattern can be another.", "Spin–orbit coupling is added to the collinear state by second variation. In r²SCAN the spin moments within atomic spheres are Fe ±3.95, O3 ±0.07, F2 ±0.12 μB. This calculation leaves out the U, so its moments and gap differ from the ground state's. Without spin–orbit coupling, and on a rough k-mesh, the gap is about 2.0 eV.", "The easiest direction comes out as [−0.53 0 1]. Spins along [1 0 0.55] cost 0.0258 meV per magnetic atom more, and along b, the hardest, 0.0925. The barrier between the first two is K = 0.0305 MJ/m³. K is less than semilocal functionals usually miss by in an insulator, so which direction is easier isn't settled.", "In meV per magnetic atom, the energy along [1 0 0.55] less that along [−0.53 0 1] is made of +0.0380 from spin–orbit coupling in second variation and −0.0122 from the dipolar fields between the atoms (without a sample's shape). Half the change in each element's spin–orbit energy is Na −0.0003, Fe −0.0122, S +0.0024, O −0.0271, F +0.0730. That splits what two elements cause together equally between them, and would add up to the first part if second order were exact.", "Orbital moments are means over a site's atoms, projected on orthogonalised (Löwdin) atomic orbitals, in second variation, and positive where parallel to the atom's spin.", "The dipolar part is summed over the spin density of the run without spin–orbit coupling. It leaves out each atom's field on itself, taking an atom to be all the points that lie nearest to it. With touching spheres as the atoms, it would be −0.0057 meV per magnetic atom, in place of −0.0122.", "In its projected form, r²SCAN sees the spin density only along the direction that is being tested, so a tilt of the spins away from that direction has no exchange field. Symmetry lets the spins cant when they lie along some of these directions. The projected form leaves out the energy of that canting, which can exceed the whole anisotropy, and reverse its sign. Second variation in the multicollinear form, which includes canting but can also give an ion a false anisotropy, above all one of spin ½, would make the whole energy along [1 0 0.55] less that along [−0.53 0 1] −0.0126 meV per magnetic atom, in place of +0.0258, and [1 0 0.17] the easiest direction.", "The finest k-mesh has 320 points, with a smearing of 0.05 eV. The directions are compared by their free energies at that smearing. The PAW data and the cutoff, of 627 eV, are the defaults of the DFT code."]}, "run_times": {"this_property": ["r²SCAN single point (22 atoms, 40 k-points, spin-polarised): 27 s on 4 vCPUs (Intel Xeon).", "NumPy and SciPy, dipolar sum over the spin density: 17 s on 4 vCPUs (Intel Xeon).", "r²SCAN single point with force-theorem magnetic anisotropy, continued from the converged state, 3 runs (22 atoms, 40 k-points, spin-polarised): from 64 s to 4.7 min (320-point k-mesh for the non-self-consistent bands) on 4 vCPUs (Intel Xeon), summing to 9.3 min.", "Together these used 40 vCPU-minutes."]}}